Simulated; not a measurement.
{"formula": "Ag2ZnMnO4", "space_group": "P2/m", "property": "electric field gradients and quadrupole couplings", "method": {"name": "r²SCAN+U (U = 1.7 eV on Mn)", "program": "dft", "known_error": "In our tests on 74 crystals, none a known magnet or with a U, 83 quadrupole couplings lay typically 10% from the measured ones, but small ones can be far off, and in four salts with nearly degenerate d orbitals Fe's Mössbauer splittings were mostly 1.6 to 3 times too large."}, "notes": ["The gradients are for atoms at rest. Vzz is the tensor's principal value of largest size. A coupling is the size of eQVzz/h, for the isotope's tabulated quadrupole moment Q (Stone, IAEA, INDC(NDS)-0833, 2021). A site's number counts its element's sites in the structure's order.", "The gradients are those of the magnetic state, whose order, uneven filling of the orbitals or slight distortion can give a site a gradient or an asymmetry that the structure's symmetry forbids. Where it makes a site's atoms differ, the largest is given. An NQR line leaves out the hyperfine field of that order, which would split it.", "The remaining notes are on the crystal's structure and ground state.", "In our tests on oxides, the gap in r²SCAN with a U missed measured ones by 0.5 eV on average, and was about as often too wide as too narrow.", "r²SCAN+U can choose the wrong magnetic order, or give one to a crystal that really has none."], "caution": "Some of these results are doubtful; see the notes after them.", "values": {"sites": {"Ag1": {"Vzz_1e21_V_per_m2": -18.0, "asymmetry": 0.32}, "Ag2": {"Vzz_1e21_V_per_m2": -17.3, "asymmetry": 0.25}, "Zn": {"Vzz_1e21_V_per_m2": 6.11, "asymmetry": 0.16, "isotope": "67Zn", "quadrupole_coupling_size_MHz": 18.0, "highest_NQR_line_MHz": 5.38}, "Mn": {"Vzz_1e21_V_per_m2": -4.57, "asymmetry": 0.75, "Vzz_axis": "towards a neighbouring O", "isotope": "55Mn", "quadrupole_coupling_size_MHz": 36.5, "highest_NQR_line_MHz": 10.1}, "O1": {"Vzz_1e21_V_per_m2": -6.45, "asymmetry": 0.99, "isotope": "17O", "quadrupole_coupling_size_MHz": 3.99, "highest_NQR_line_MHz": 1.06}, "O2": {"Vzz_1e21_V_per_m2": -7.69, "asymmetry": 0.27, "isotope": "17O", "quadrupole_coupling_size_MHz": 4.76, "highest_NQR_line_MHz": 1.41}}}, "structure": {"cell": {"a": 5.283, "b": 2.961, "c": 6.43, "beta": 106.79}, "sites": [["Ag", "1a", 0, 0, 0], ["Ag", "1e", 0.5, 0.5, 0], ["Zn", "1f", 0, 0.5, 0.5], ["Mn", "1g", 0.5, 0, 0.5], ["O", "2m", 0.136, 0, 0.3385], ["O", "2n", 0.4173, 0.5, 0.6634]], "relaxed_in": "r²SCAN+U (U = 1.7 eV on Mn)", "starting_structure": "a calculated one, made by putting other elements into a structure from the Materials Project or the Crystallography Open Database and relaxing it with the learned potential PET-OMat"}, "ground_state": {"method": "r²SCAN+U", "program": "dft", "energy_above_hull_meV_per_atom": 0, "magnetic_order": "antiferromagnetic"}, "notes_on_the_results": {"notes": ["By Löwdin's projections, Mn's d orbitals hold 4.96 electrons, and dxy + dx²−y² − (dxz + dyz)/2 − dz² is −0.08, with z along the axis of Vzz. These counts move charge from anions to cations, so they compare only between sites with like neighbours, and to about 0.03 electron. A positive imbalance makes Vzz more positive, but uneven p orbitals, which aren't counted, often outweigh it.", "Where the asymmetry is near 1, Vzz's sign and axis say little."]}, "run_times": {"this_property": ["r²SCAN+U single point with electric field gradients (16 atoms, 192 k-points, spin-polarised): 17 s on 16 vCPUs (AMD EPYC).", "r²SCAN+U single point (16 atoms, 192 k-points, spin-polarised): 22 s on 16 vCPUs (AMD EPYC).", "Together these used 10 vCPU-minutes."]}}